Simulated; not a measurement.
{"formula": "Ti6Ga2N", "space_group": "I4/mmm", "property": "magnetic ordering temperature, exchange couplings and magnons", "method": {"name": "r²SCAN linear response, with a classical Monte Carlo", "program": "The DFT code and UppASD 6.0.2"}, "notes": ["The spins are turned slightly, with all the electrons free to relax, and the energy is mapped on E = −Σ J e·e over pairs of unit vectors, so a positive J favours parallel spins.", "The response is on a k-mesh of 432 points, with 192 empty bands and a smearing of 0.1 eV.", "The model leaves out anisotropy, which can hold a collinear order against a small gain.", "The Curie–Weiss temperature is much rougher than an ordering temperature, and can have the wrong sign where couplings compete.", "A coupling's neighbours are the number of such pairs that an atom of its first site has, on average.", "An element's sites are numbered as they come in the structure."], "caution": "Some of these results are doubtful; see the notes after them.", "values": {"neel_temperature_K": null, "mean_field_temperature_K": null, "curie_weiss_temperature_K": 323, "model_keeps_the_order": false, "magnon_bandwidth_meV": null, "mean_spins_with_what_they_induce_μB": {"Ti1": 2.17}, "chief_couplings": [{"pair": "Ti1–Ti1", "distance_Å": 3.52, "neighbours": 1, "spins": "parallel", "J_meV": 10.7}, {"pair": "Ti1–Ti1", "distance_Å": 4.14, "neighbours": 1, "spins": "parallel", "J_meV": 7.2}, {"pair": "Ti1–Ti1", "distance_Å": 4.18, "neighbours": 4, "spins": "opposed", "J_meV": 0.8}, {"pair": "Ti1–Ti1", "distance_Å": 5.66, "neighbours": 8, "spins": "opposed", "J_meV": 3.1}, {"pair": "Ti1–Ti1", "distance_Å": 5.9, "neighbours": 4, "spins": "parallel", "J_meV": 3.1}, {"pair": "Ti1–Ti1", "distance_Å": 7.21, "neighbours": 4, "spins": "parallel", "J_meV": 2.2}, {"pair": "Ti1–Ti1", "distance_Å": 7.67, "neighbours": 2, "spins": "parallel", "J_meV": 1.8}]}, "structure": {"cell": {"a": 5.896, "c": 7.666}, "sites": [["Ti", "4e", 0, 0, 0.2703], ["Ti", "8h", 0.2486, 0.2486, 0], ["Ga", "4d", 0, 0.5, 0.25], ["N", "2a", 0, 0, 0]], "relaxed_in": "r²SCAN", "starting_structure": "a calculated one from the Alexandria database"}, "ground_state": {"method": "r²SCAN", "program": "dft", "energy_above_hull_meV_per_atom": 62, "magnetic_order": "antiferromagnetic"}, "notes_on_the_results": {"notes": ["With all its spins parallel, the crystal lies 6.5 meV per spin above this order in r²SCAN, which is far more than in the model. So its spins don't follow the model, and none of these values can be relied on.", "In this calculation it is a metal. The moment on Ti2 (0.11 μB) counts as induced, and not as a spin.", "All of one atom's couplings add up to: Ti1 +13.8 meV. In such a sum each counts as positive where it favours this order. The model fades them out between 7 and 14 Å, and each sum is of the faded ones, though the chief couplings are given whole. In the model, parallel spins lie 35 meV per spin below this order, with the structure held.", "Cooled in UppASD, the model ends in another collinear order, 35 meV per spin below this order. That gain is 83.5% of the cooled state's energy. In that state the Ti1–Ti1 pairs at 5.66 Å that are opposed in this order have a mean cosine of +1.00, and the Ti1–Ti1 pairs at 9.33 Å that are opposed in this order have a mean cosine of +1.00.", "In a classical Monte Carlo (UppASD) the cooled state orders at 283 K, against 323 K in mean field. Since that state isn't the collinear order that was calculated, neither of its temperatures is given as a value. Couplings from small turns may not hold so far from the calculated order, so they suggest only that turning some spins would lower it.", "The remaining notes are on the crystal's structure and ground state.", "Only some starts reach its moments, and DFT often gives such a metal moments that the real one lacks, so this one's may not be real."]}, "run_times": {"this_property": ["r²SCAN single point (18 atoms, 64 k-points, spin-polarised, light settings): 16 s on 4 vCPUs (AMD EPYC).", "r²SCAN single point with exchange couplings (18 atoms, 432 k-points, spin-polarised): 72 min on 16 vCPUs (AMD EPYC).", "UppASD, classical Heisenberg Monte Carlo temperature scan with the model's ground state (4 spins and 348 couplings per cell, supercells of some thousands of spins): 49 s on 16 vCPUs (AMD EPYC).", "Together these used 20 vCPU-hours."]}}